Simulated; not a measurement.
{"formula": "Cu3Al", "space_group": "Pm-3m", "property": "surface energy and work function", "of": {"face": "(1 0 0)", "terminations": ["2 Cu, with CuAl at 1.82 Å beneath it as cut", "CuAl, with 2 Cu at 1.82 Å beneath it as cut"]}, "method": {"name": "r²SCAN on a slab", "program": "dft", "known_error": "In our r²SCAN tests, work functions were 0.2 eV too low on average and up to 0.7 (37 faces of 16 crystals), and five elements' mean surface energies within 21% of measurement; compounds' are untested."}, "notes": ["The surface stress is rough: in our test on one face of a metal, it went from 0.8 to 1.9 N/m with the mesh and the thickness.", "The cut breaks 30.2 Cu–Al (2.57 Å) and 30.2 Cu–Cu (2.57 Å) bonds per nm², for the two new faces together.", "The slab's two sides differ, so its energy and stress are their means, and any pair of numbers is in the order of the terminations.", "The slab is bare and stoichiometric. A learned potential (PET-OMat) chose its cut and starting positions, from which r²SCAN relaxed it, with its middle held. A reconstruction may have been missed, and no other thickness was tried."], "values": {"mean_surface_energy_J_per_m2": 1.77, "work_function_eV": [4.37, 4.5], "mean_tensile_surface_stress_averaged_over_directions_N_per_m": 1.5, "outer_atoms_move_out_from_slab_middle_A": [{"Cu": -0.1}, {"Cu": -0.05, "Al": 0.02}]}, "structure": {"cell": {"a": 3.642}, "sites": [["Cu", "3c", 0, 0.5, 0.5], ["Al", "1a", 0, 0, 0]], "relaxed_in": "r²SCAN", "starting_structure": "an ordered model of a disordered alloy, made by putting other elements into a structure from the Materials Project or the Crystallography Open Database and relaxing it with the learned potential PET-OMat", "slab": {"atoms": 16, "thickness_A": 14.6, "surface_cell": {"a": 3.64, "b": 3.64, "gamma": 90.0}}}, "ground_state": {"method": "r²SCAN", "program": "dft", "energy_above_hull_meV_per_atom": 11, "magnetic_order": "none"}, "notes_on_the_results": {"notes": ["The remaining notes are on the crystal's structure and ground state.", "The crystal lies 11 meV per atom above another structure of this formula, one from the Materials Project in space group Pmmn."]}, "run_times": {"this_property": ["The learned potential PET-OMat, first guess at the structure, which DFT may not use (4 atoms): 5 s on 4 vCPUs (AMD EPYC).", "The learned potential PET-OMat, screening and relaxations of candidate slabs, 3 runs (at most 112 atoms): from 25 s (1 face) to 79 s (8 faces) on 16 vCPUs, summing to 2.4 min.", "r²SCAN relaxation in a fixed cell, 2 runs (cell with vacuum): 14 s (16 atoms, 100 k-points, 4 steps) and 26 s (28 atoms, 49 k-points, 5 steps) on 4 vCPUs.", "r²SCAN relaxation in a fixed cell, 3 runs (cell with vacuum): from 38 s (24 atoms, 70 k-points, 4 steps) to 65 s (48 atoms, 35 k-points, 5 steps) on 16 vCPUs (AMD EPYC), summing to 2.4 min.", "r²SCAN single point, 6 runs: from 12 s (4 atoms, 4,050 k-points) to 37 s (8 atoms, 2,288 k-points) on 4 vCPUs, summing to 2.5 min.", "r²SCAN single point, 3 runs (cell with vacuum): from 35 s (24 atoms, 165 k-points) to 79 s (48 atoms, 88 k-points) on 16 vCPUs, summing to 3.2 min.", "Together these used 2.3 vCPU-hours.", "These runs were for 5 cuts of its faces together."]}}